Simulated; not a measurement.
{"formula": "ZnTiTeO6", "space_group": "P-31c", "property": "band gap", "method": {"name": "HSE06, without phonons or spin–orbit coupling, but for the values that name the coupling", "program": "dft"}, "notes": ["HSE06's band edges were sought on its k-mesh, at points where the ground state's bands lie at or near their edges, and where its own levels pointed to a narrower gap. So a place that symmetry doesn't fix is usually taken from those bands, and is only rough.", "The change that spin–orbit coupling makes to the gap is from HSE06 made self-consistent with it.", "Coordinates of k are in the reciprocal axes of the conventional cell."], "structure": {"cell": {"a": 5.08, "c": 8.959}, "sites": [["Zn", "2b", 0, 0, 0], ["Ti", "2c", "1/3", "2/3", 0.25], ["Te", "2d", "2/3", "1/3", 0.25], ["O", "12i", 0.0056, 0.3578, 0.6334]], "relaxed_in": "r²SCAN", "starting_structure": "a calculated one from the Alexandria database"}, "values": {"band_gap_eV": 4.12, "gap_type": "indirect", "valence_top_at": "near k = (0.25, 0, 0)", "conduction_bottom_at": "Γ", "least_direct_gap_eV": 4.22, "least_direct_gap_at": "Γ", "band_gap_with_spin_orbit_eV": 4.13, "least_direct_gap_with_spin_orbit_eV": 4.22}, "ground_state": {"method": "r²SCAN", "program": "dft", "energy_above_hull_meV_per_atom": 44, "band_gap_eV": 2.88, "band_gap_with_spin_orbit_eV": 2.88, "magnetic_order": "none"}, "notes_on_the_results": {"on_the_method": {"known_error": "In our tests on 35 oxides of early transition metals to which it gave over 4 eV, HSE06's gap was always wider than the measured one, mostly an edge of absorption, by 1.0 eV on average."}}, "run_times": {"this_property": ["HSE06 single point with band energies, 2 runs (18 atoms): 21 s (32 k-points, bands at 1 k-point) and 24 s (48 k-points, bands at 5 k-points) on 16 vCPUs (AMD EPYC).", "HSE06+SOC single point with band energies (18 atoms, 32 k-points, bands at 1 k-point): 2.6 min on 16 vCPUs (AMD EPYC).", "Together these used 53 vCPU-minutes."]}}